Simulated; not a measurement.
{"formula": "BaNbO3", "space_group": "Pm-3m", "property": "core-level shift in X-ray photoemission", "of": {"line": "O 1s", "reference": "IrO₂, in space group 136"}, "method": {"name": "r²SCAN without spin–orbit coupling, with a core electron lifted to the Fermi level on one atom in a supercell of 40 atoms, and the valence electrons relaxed (ΔSCF). Our own script subtracts the reference crystal's result", "program": "VASP 6.6.1", "known_error": "In our tests on 43 lines of metals it missed the measured shifts by 0.3 eV on average, and Pd's and Pt's in intermetallics were about 0.6 too high."}, "notes": ["A positive shift is a higher binding energy than the reference's. The initial-state part is from the level's depth in the ground state, and the screening part is positive where the hole is screened less well than in the reference. Satellites, vibrations and surfaces are left out.", "The level's depth is from the crystal's own cell, and the screening part from two runs of the supercell with the same settings, with the hole and without. There the hole's atom is a species of its own, and the others may have softer PAW files.", "The reference was calculated at its measured structure."], "values": {"binding_energy_from_the_fermi_level_eV": 530.74, "binding_energy_shift_eV": 0.74, "initial_state_part_eV": 0.22, "screening_part_eV": 0.53, "counted_from": "the Fermi level", "reference_counted_from": "the Fermi level"}, "structure": {"cell": {"a": 4.1}, "sites": [["Ba", "1a", 0, 0, 0], ["Nb", "1b", 0.5, 0.5, 0.5], ["O", "3c", 0, 0.5, 0.5]], "relaxed_in": "r²SCAN", "starting_structure": "a calculated one from the Materials Project"}, "ground_state": {"method": "r²SCAN", "program": "our DFT code", "energy_above_hull_meV_per_atom": 0, "magnetic_order": "none"}, "run_times": {"this_property": ["VASP, r²SCAN ground state with its core levels, 2 runs: 30 s (5 atoms, 1,372 k-points) and 61 s (6 atoms, 1,408 k-points) on 16 vCPUs.", "VASP, r²SCAN ΔSCF core-level binding energy from a ground state and a core-hole run, 2 runs: 8.3 min (40 atoms, 54 k-points) and 15 min (48 atoms, 75 k-points) on 16 vCPUs.", "Together these used 6.6 vCPU-hours.", "Its runs, timed or not, include those on its reference."]}}